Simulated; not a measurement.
{"formula": "BaSn2S4", "space_group": "Pnma", "property": "surface energy and band edges", "of": {"face": "(0 1 0)", "termination": "half a plane of Sn, with S at 0.33 Å beneath it as cut"}, "method": {"name": "r²SCAN+rVV10 on a slab", "program": "dft"}, "notes": ["The cut leaves half of one plane on each side, and a face that ends in a whole plane can have very different values.", "The cut breaks 6.0 Sn–S (2.90 to 2.96 Å) and 4.0 Ba–S (3.11 Å) bonds per nm², for the two new faces together.", "The slab is bare and stoichiometric. A learned potential (PET-OMat) chose its cut and starting positions, from which r²SCAN+rVV10 relaxed it, with its middle held.", "The values leave out spin–orbit coupling.", "The remaining notes are on the crystal's structure and ground state.", "The gap in r²SCAN+rVV10 is typically 20 to 30% too narrow, by our tests."], "caution": "Some of these results are doubtful; see the notes after them.", "structure": {"cell": {"a": 14.942, "b": 8.839, "c": 6.649}, "sites": [["Ba", "4c", 0.2287, 0.25, 0.4689], ["Sn", "4a", 0, 0, 0], ["Sn", "4c", 0.419, 0.25, 0.9047], ["S", "4c", 0.0642, 0.25, 0.7548], ["S", "4c", 0.4219, 0.25, 0.2621], ["S", "8d", 0.1563, 0.5375, 0.2546]], "relaxed_in": "r²SCAN+rVV10", "starting_structure": "a calculated one from the Alexandria database", "slab": {"atoms": 84, "thickness_A": 26.5, "surface_cell": {"a": 6.65, "b": 14.94, "gamma": 90.0}}}, "values": {"surface_energy_J_per_m2": null, "ionisation_energy_eV": null, "electron_affinity_eV": null}, "ground_state": {"method": "r²SCAN+rVV10", "program": "dft", "energy_above_hull_meV_per_atom": 102, "magnetic_order": "none"}, "notes_on_the_results": {"notes": ["More than 3.5 Å below the face, neighbouring atoms move 0.7 Å against each other as the slab relaxes, so it may no longer be a piece of this crystal. So its figures are unreliable, and none is given as a value."], "on_the_method": {"known_error": "None applies, since it gives no value."}}, "run_times": {"this_property": ["The learned potential PET-OMat, first guess at the structure, which DFT may not use (28 atoms): 15 s on 4 vCPUs (AMD EPYC).", "The learned potential PET-OMat, screening and relaxations of candidate slabs, 3 runs (at most 128 atoms): from 91 s (1 face) to 10 min (13 faces) on 16 vCPUs (Intel Xeon), summing to 14 min.", "r²SCAN+rVV10 relaxation in a fixed cell, 12 runs (cell with vacuum): from 23 s (56 atoms, 2 k-points, 6 steps) to 9.8 min (168 atoms, 4 k-points, 10 steps) on 16 vCPUs, summing to 41 min.", "r²SCAN+rVV10 single point, 23 runs: from 13 s (28 atoms, 24 k-points) to 9.3 min (112 atoms, 36 k-points, cell with vacuum) on 16 vCPUs, summing to 48 min.", "r²SCAN+rVV10 single point, 2 runs (28 atoms, 4 k-points, cell with vacuum): 2.1 to 2.7 min each on 4 vCPUs (Intel Xeon).", "r²SCAN+rVV10 single point with band energies, 7 runs: from 17 s (28 atoms, 18 k-points, bands at 1 k-point) to 21 min (168 atoms, 4 k-points, bands at 12 k-points, cell with vacuum) on 16 vCPUs, summing to 40 min.", "r²SCAN+rVV10 single point with band energies (28 atoms, 8 k-points, bands at 1 k-point): 37 s on 4 vCPUs (Intel Xeon).", "HSE06 single point with band energies (28 atoms, 8 k-points, bands at 2 k-points): 35 s on 32 vCPUs (Intel Xeon).", "HSE06 single point, 3 runs (cell with vacuum): from 56 s (28 atoms, 4 k-points) to 1.9 min (56 atoms, 2 k-points) on 16 vCPUs (Intel Xeon), summing to 3.8 min.", "Together these used 40 vCPU-hours.", "These runs were for 6 cuts of its faces together."]}}